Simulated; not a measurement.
{"title": "Selective deposition: AlMe₃ [trimethylaluminium] on a layer of the inhibitor SiMe₃(NMe₂) [(dimethylamino)trimethylsilane] on bare Ru(0001)", "layer": {"each_molecule_binds_by": "SiMe₃(NMe₂) → SiC₅H₁₄N* + ½ H₂", "molecules_in_the_full_cell": 3, "molecules_per_nm2": 1.9, "note": "The layer is taken as given here, whether or not it would form and last at a process's temperature."}, "notation": "A star marks what is bound to the surface, and an inhibitor's group is written as its formula in square brackets.", "series": [{"series": "Selective deposition: AlMe₃ [trimethylaluminium] on a layer of SiMe₃(NMe₂) [(dimethylamino)trimethylsilane] on each surface", "what_changes": "the surface"}, {"series": "Selective deposition: each precursor on a layer of SiMe₃(NMe₂) [(dimethylamino)trimethylsilane] on bare Ru(0001)", "what_changes": "the precursor"}, {"series": "Selective deposition: AlMe₃ [trimethylaluminium] on a layer of each inhibitor on bare Ru(0001)", "what_changes": "the inhibitor"}], "method": {"slab": "The slab was cut from the bulk crystal, with 4 atomic layers. The lowest 2 are held at the bulk's places. Its pattern was then repeated in a wider cell. Learned potentials proposed the layer's packing. For this record DFT relaxed all but the 50 held atoms of the slab's 163 (Ru₁₀₀Si₃C₁₅H₄₂N₃), in a periodic cell of 13.49 by 13.49 Å at 120° (1.57 nm²) that is 27.5 Å high. Those atoms and that height are the full layer's.", "dft": "Plane-wave PAW DFT, with a cutoff of 510 eV (around which the plane waves fade out), a 2×2 mesh of k-points shifted from Γ by 0.5 and 0.5 of a step, Gaussian smearing of 0.2 eV and a dipole correction. Each gas is one molecule in a box, at the same cutoff. Structures were converged on r²SCAN+rVV10's own forces, to 0.05 eV/Å, or at worst 0.1, unless a doubt says otherwise, by our optimiser, in which a learned potential only chooses the next point. Each energy is then a single point with a search for lower electronic states, magnetic ones included. The values in optB88-vdW and rev-vdW-DF2 are such single points on r²SCAN+rVV10's structures, and not those methods' own minima or saddles.", "search": "The structures were proposed by the potential PET-MAD (PET-MAD-S 1.6, learned from r²SCAN without spin), with D3(BJ) added. For binding, the whole precursor was dropped on the layer from up to 32 starts, and the lowest were briefly annealed with the layer. A reaction's own start counts as bound too, unless the potential's way in to it has a hump that would hinder it. A lower start behind such a hump is noted, or listed as a reaction if it binds by over 1.8 eV. Each search's energies count from the lowest, in DFT, of a few forms of the layer alone, among them any lower one that it had itself made. These reactions were searched, unless a note says otherwise: the sort that is fastest on the clean face and up to two others, at the roomiest places that the layer leaves, and the likeliest of a few sorts of attack on the inhibitor. For each, the precursor was lowered into the layer from up to 32 starts, held with its bonds half made, and annealed. The lowest structures were climbed to saddles, or scanned along those bonds. Where the top was low, the precursor was also drawn back out by stages, to look for a higher point on its way in. DFT then converged the best path's top and its products, but didn't follow the path between them. A saddle has a negative curvature in DFT along the reacting bonds, and may have soft unstable motions besides. Where none was reached, the top is a structure that springs held, without the springs' energy, which can lie above or below the true saddle. Where the way in has a top too, the values are for the one whose free energy at 500 K is estimated to be higher, and each rate takes whichever is higher by its own method and temperature. A second learned potential also annealed some of the best structures, and its structure is used where DFT found that clearly lower. A lower pose or path, or another reaction altogether, may exist.", "states": "All of these are r²SCAN+rVV10's, unless a key names another method. An atom's number is its place in the cell, and a bonded neighbour is any atom within about 1.3 times the sum of the covalent radii, which at a saddle can be a mere contact. Energies count from the surface before the step, with any arriving gas far away. The dipole is the whole cell's, and is positive where its positive end is on top. The room above a site is the mean distance to the inhibitors' nearest heavy atom from points 1.5, 3 and 4.5 Å above it, each counted up to 6 Å. Positions are those of the precursor and the atoms that hold it, with the vacuum along +z.", "rates": "Rates are by transition-state theory, from each named method's energies on r²SCAN+rVV10's structures, with a value for each temperature. The spread is the range of the methods' logarithms. rev-vdW-DF2 and optB88-vdW are close kin, so their agreement shows little. Gases are ideal, with their translation, rigid rotation, symmetry number and spin. Estimated vibrations come from a rule of ours, which turns a gas's rigid motions into soft vibrations and is fitted to calculated ones, so their prefactors are only typical ones. On 919 calculated states, most of them outside that fit, it misses the free energy's thermal part by 12% on average (about 13-fold in a rate at 280 °C), and by far more with bulky ligands, so it's shifted to match a like calculated state where there is one. For a bulky precursor that is bonded or reacting on an insulator's layer, that shift instead comes from fits of ours to how tightly its structure is held, made on about 4,000 calculated states. With each face left out in turn, they miss those states' thermal part by 5% on average (about threefold in a rate at 250 °C). They're less sure in the most crowded states, and at a top that is no saddle. On a conductor's layer the same fits are used, and are less sure, since they were made on insulators. They're corrected there by half of their mean miss on the clean face, for that precursor or else for others. Every site is taken to cover 0.2 nm², to match the calculated one, to ignore its neighbours and to trap each molecule that strikes it while it's empty. Desorption follows from that by detailed balance. “At once” marks a constant over kT/h, about 10¹³ s⁻¹, where this theory fails and no spread is given. A reaction's rate is how fast an unreacted site is converted for good, if that were its only reaction. A product can fall back until its by-product leaves, or until a further step uses it up, which is assumed to take a second. Only the time that a site spends unreacted is counted, so a rate can exceed that step's. A reaction with no barrier, whose product lies below the bound molecule, is taken straight from the gas, with no wait as that molecule, so its rate is an upper limit. An H atom that splits off an arriving molecule on a metal is assumed not to return. The rate includes the wait for a molecule, so it can't exceed the collisions, and methods that all reach that limit may still differ on the barrier. Tunnelling, other conformers and a weakly bound molecule's free gliding are left out, so the spread isn't the whole error. These are single steps on an ideal face, and not rates of growth. An unbonded top on the way in has a loose molecule's estimate, plus 0.14 eV at 500 K, which is the mean excess of six such tops' own vibrations on oxides."}, "known_errors": ["This method's transition states missed our check against measurements: r²SCAN+rVV10 put 18 of 19, mostly of small molecules on silicon and metals, lower against the gas than experiments do, and was off by 0.38 eV on average (76% of their mean size, or 3.7 decades in a rate at 250 °C), and rev-vdW-DF2 by 0.30 eV (59%). A second check judged r²SCAN+rVV10's mean errors by pass marks that we fixed beforehand. Its measurements are mostly of small molecules, and its desorptions mostly of weakly bound ones, near 200 K. The 55 free-energy barriers to desorption from metals were 22% off, mostly too high, which passes, but is no better than guessing one value for all (rev-vdW-DF2 was 30% off, mostly too low, and misses). Without Au and Ag r²SCAN+rVV10's error is 32%, which would miss. The 31 on bare oxides and graphite were 18% off, which passes (rev-vdW-DF2 was 29% off, and misses). The 20 prefactors of desorption were 1.5 decades off, mostly too high, which only just passes, but is no better than guessing one value for all. The 16 free-energy barriers to a first reaction on metals were 26% off, mostly too low, which misses (rev-vdW-DF2 was 26% off, mostly too low, and misses). The 14 free-energy barriers to a layer's decomposition on metals were 51% off, mostly too high, which misses, and is no better than guessing one value for all (rev-vdW-DF2 was 50% off, and misses). The worst was four times too high, in a perfect layer that left its fragments no free site, and 3 more layers gave no value. The 10 chances that a precursor reacts at a collision were 4.2 decades off, too high in 8, which misses, and is no better than guessing one value for all (rev-vdW-DF2 was 4.0 decades off, too high in 8, and misses). About half of those references are our estimates from the dose that saturates a face, whereas the calculation is for its best site. The 12 chances that H₂ or CH₄ reacts at a collision with a metal were 1.6 decades off, too high in 12, which passes (rev-vdW-DF2 was 1.0 decades off, too high in 10, and passes). The 43 full layers' densities were 27% off, which misses. On metals the outcome was right for 42 of 43 molecules that react on heating, and 18 of 27 that leave whole, which misses. Another 5 of its slowest cases hadn't ended. No rate was checked for a precursor of Mo, Ru or Hf, on a native oxide, or for any precursor on a layer.", "The layer is one packing in a small periodic cell, on an ideal slab, and a missing molecule repeats in every cell. A real layer has a range of gaps, and boundaries and dirt, and can spread aside to make room. A co-reactant can also change it, as by hydrolysing a silane's remaining ligands. So these numbers don't say whether a real film grows. No barrier in a layer has been checked against a measurement.", "Forty cases on layers were searched again, from another seed and with twice the effort. In r²SCAN+rVV10, 76 bound states moved by 0.06 eV on average (5% of the binding), and three were lower by 0.2 to 0.9 eV. 126 reactions' tops moved by 0.15 eV (13% of their mean distance from the gas's level): 12 were lower by 0.2 to 1.3 eV, and 14 higher by 0.2 to 1.0. So the fastest rate at 250 °C moved over a hundredfold on 17 of 75 faces. Both searches share their potentials and their rules for sites, and can miss the same path.", "Outside the rates, energies are electronic ones, extrapolated to no smearing, with no zero-point, thermal or entropy terms and no spin–orbit coupling. They hold for this slab and coverage, and the slab's size wasn't varied for this case.", "These are calculated steps on ideal slabs, and no forecast of whether or where a film grows, even where the methods agree. A rule that we built on such steps called 22 of 50 published cases of selective deposition rightly (44%), where always saying “no selectivity” gets 25."], "on_the_full_layer": {"the_layer_alone": {"room_above_the_roomiest_site_Å": 3.2, "work_function_eV": 3.06, "dipole_e_Å": 1.83}, "binding": {"doubts": ["Some of these results are doubtful; see the notes after them."], "value": {"quantity": "adsorption energy of the whole precursor, which is negative where it binds", "eV": {"r²SCAN+rVV10": -0.77, "optB88-vdW": -0.8, "rev-vdW-DF2": -0.61}, "agreement": "The slab's 3 methods with dispersion agree on the sign, and span 0.19 eV, or 25% of r²SCAN+rVV10's value."}, "held_by": "bonding of its Al to an inhibitor's N", "shortest_distances_Å": {"its Al to an inhibitor's N": 2.1}, "height_of_its_Al_above_the_undisturbed_layer's_highest_heavy_atom_Å": 1.3, "bader_charge_of_the_bound_molecule_e": 0.0, "notes_on_the_results": {"doubts": ["The search moved inhibitors by up to 2.9 Å across the face, and the energies include that. No barrier to those moves was calculated, so the layer may block more than this shows."]}}, "reactions": [{"sort": "scission of its Al–Me bond", "equation": "AlMe₃ → AlMe₂* + Me*, where the product has changes beyond this equation (1 more CH₃ parted from the Al)"}, {"sort": "scission of one of its C–H bonds", "equation": "AlMe₃ → C₃H₈Al* + H*, by C–H scission"}, {"sort": "an attack at the N that anchors the inhibitor, with a ligand going to the face's Ru", "equation": "[C₅H₁₄NSi]* + AlMe₃ → Me* + [C₅H₁₄NSi]AlMe₂*, where the product has changes beyond this equation (1 of the inhibitors' Si–C bonds parted and 1 Al–C bond formed with an inhibitor's C)", "outcome": "DFT converged a saddle. On the way in between the inhibitors, the potential found no hump that lay above both its own top of the reaction and a level 1.1 eV under the gas.", "doubts": ["Some of these results are doubtful; see the notes after them."], "values": [{"quantity": "energy of the saddle, from the layer and the gas apart", "eV": {"r²SCAN+rVV10": 0.66, "optB88-vdW": 0.68, "rev-vdW-DF2": 0.78}, "agreement": "The slab's 3 methods with dispersion agree on the sign, and span 0.12 eV, or 18% of r²SCAN+rVV10's value."}, {"quantity": "barrier, from the bound precursor to the saddle", "eV": {"r²SCAN+rVV10": 1.43, "optB88-vdW": 1.48, "rev-vdW-DF2": 1.39}, "agreement": "The slab's 3 methods with dispersion span 0.09 eV, or 6% of r²SCAN+rVV10's value."}, {"quantity": "reaction energy with all the products on the surface, from the layer and the gas apart", "eV": {"r²SCAN+rVV10": -0.94, "optB88-vdW": -0.85, "rev-vdW-DF2": -0.7}, "agreement": "The slab's 3 methods with dispersion agree on the sign, and span 0.24 eV, or 26% of r²SCAN+rVV10's value."}], "states": [{"state": "the reaction's top", "energy_eV": 0.66, "lengths_Å": {"Al164–N156": 1.96, "Al164–C165": 3.05, "C165–Ru90": 2.21}, "height_of_its_Al_above_the_undisturbed_layer's_highest_heavy_atom_Å": -0.1, "bonded_neighbours_Å": {"Ru90": "C165 2.21, 9 Ru at 2.66 to 2.75", "N156": "C155 1.49, C157 1.50, Si143 1.86, Al164 1.96", "C165": "H166 1.09, H168 1.10, H167 1.10, Ru90 2.21"}, "bader_charges_e": {"Ru90": 0.11, "N156": -1.59, "Al164": 2.35, "C165": -0.27}, "work_function_eV": 2.77, "dipole_e_Å": 2.08}, {"state": "the products on the surface", "energy_eV": -0.94, "lengths_Å": {"Al164–N156": 2.12, "Al164–C165": 6.38, "C165–Ru90": 2.26}, "height_of_its_Al_above_the_undisturbed_layer's_highest_heavy_atom_Å": 0.7, "bonded_neighbours_Å": {"Ru90": "C165 2.26, 9 Ru at 2.57 to 2.74", "N156": "C155 1.47, C157 1.49, Si143 1.83, Al164 2.12", "Al164": "C169 1.98, C173 1.99, C151 1.99, N156 2.12", "C165": "H166 1.10, H167 1.11, H168 1.12, Ru90 2.26, Ru81 2.30, Ru86 2.36"}, "bader_charges_e": {"Ru90": 0.07, "N156": -1.57, "Al164": 2.4, "C165": -0.41}, "work_function_eV": 4.06, "dipole_e_Å": 0.95}], "notes_on_the_results": {"doubts": ["Its saddle wasn't followed down to the reactants and the products.", "Bonds that the equation doesn't show have changed in the products on the surface (Si143–C151 parted), and its energy includes that."]}}], "rates": {"celsius": [150, 250, 350], "gas_pressure_Pa": 10, "log10_collisions_with_a_site_per_second": [4.5, 4.4, 4.4], "the_whole_molecule": {"vibrations": "estimated", "entropy_of_adsorption_J_per_mol_K_at_250_C_and_1_bar": -190, "desorption": {"log10_prefactor_per_second_at_250_C": 18.1, "arrhenius_activation_energy_eV_at_250_C": {"r²SCAN+rVV10": 0.7, "rev-vdW-DF2": 0.54, "optB88-vdW": 0.74}, "log10_rate_constant_per_second": {"r²SCAN+rVV10": [9.7, 11.4, 12.4], "rev-vdW-DF2": [11.6, 12.9, "at once"], "optB88-vdW": [9.3, 11.0, 12.2], "spread": [2.3, 1.9, null]}}, "log10_share_of_sites_taken_if_it_did_not_react": {"r²SCAN+rVV10": [-5.3, -6.9, -8.0], "rev-vdW-DF2": [-7.1, -8.5, -9.3], "optB88-vdW": [-4.9, -6.6, -7.8], "spread": [2.2, 1.9, 1.5]}}, "reactions": [{"equation": "AlMe₃ → AlMe₂* + Me*, where the product has changes beyond this equation (1 more CH₃ parted from the Al)"}, {"equation": "AlMe₃ → C₃H₈Al* + H*, by C–H scission"}, {"equation": "[C₅H₁₄NSi]* + AlMe₃ → Me* + [C₅H₁₄NSi]AlMe₂*, where the inhibitor's group is in square brackets, and the product has changes beyond this equation (1 of the inhibitors' Si–C bonds parted and 1 Al–C bond formed with an inhibitor's C)", "note": "By r²SCAN+rVV10 at 350 °C its product mostly falls back, so its rate rests on the assumed further step, and would be higher if that is quicker.", "vibrations": "estimated", "over_its_transition_state_from_the_bound_molecule": {"log10_prefactor_per_second_at_250_C": 11.6, "log10_rate_constant_per_second": {"r²SCAN+rVV10": [-5.3, -2.1, 0.1], "rev-vdW-DF2": [-4.9, -1.8, 0.4], "optB88-vdW": [-5.9, -2.6, -0.3], "spread": [1.0, 0.8, 0.7]}}, "log10_rate_per_site_per_second_if_it_were_the_only_reaction": {"r²SCAN+rVV10": [-10.6, -9.0, -8.7], "rev-vdW-DF2": [-12.0, -10.3, -10.6], "optB88-vdW": [-10.8, -9.2, -9.5], "spread": [1.4, 1.3, 1.9]}}]}}, "on_the_layer_with_one_molecule_missing": {"the_layer_alone": {"room_above_the_roomiest_site_Å": 5.8, "work_function_eV": 3.49, "dipole_e_Å": 1.47}, "binding": {"value": {"quantity": "adsorption energy of the whole precursor, which is negative where it binds", "eV": {"optB88-vdW": -1.63, "rev-vdW-DF2": -1.54}}, "held_by": "bonding of its Al to the face's Ru and bonding of its C to the face's Ru", "shortest_distances_Å": {"its Al to the face's Ru": 2.54}, "height_of_its_Al_above_the_undisturbed_layer's_highest_heavy_atom_Å": -2.6, "bader_charge_of_the_bound_molecule_e": 0.39}, "reactions": [{"sort": "scission of its Al–Me bond", "equation": "AlMe₃ → AlMe₂* + Me*"}, {"sort": "the reaction of a pose as DFT relaxed it", "equation": "AlMe₃ → its products* (Al–C parted)"}], "not_searched": ["No further reaction was searched, since in the learned potential the precursor reacts freely with the face itself."], "rates": {"celsius": [150, 250, 350], "gas_pressure_Pa": 10, "the_whole_molecule": {"vibrations": "estimated", "entropy_of_adsorption_J_per_mol_K_at_250_C_and_1_bar": -202, "desorption": {"log10_prefactor_per_second_at_250_C": 18.8, "arrhenius_activation_energy_eV_at_250_C": {"r²SCAN+rVV10": 1.84, "rev-vdW-DF2": 1.45, "optB88-vdW": 1.54}, "log10_rate_constant_per_second": {"rev-vdW-DF2": [1.5, 4.8, 7.0], "optB88-vdW": [0.4, 3.9, 6.3]}}, "log10_share_of_sites_taken_if_it_did_not_react": {"r²SCAN+rVV10": [0.0, 0.0, -0.1], "rev-vdW-DF2": [0.0, -0.5, -2.6], "optB88-vdW": [0.0, -0.1, -1.9], "spread": [0.0, 0.5, 2.5]}}, "reactions": [{"equation": "AlMe₃ → AlMe₂* + Me*"}, {"equation": "AlMe₃ → its products* (Al–C parted)"}]}}, "run_times": ["annealing of the layer with the learned potential PET-MAD and D3(BJ), 2 runs (142 to 163 atoms): 579 to 764 s each on 16 vCPUs (Intel Xeon).", "search for the precursor's poses on the layer with the learned potential PET-MAD and D3(BJ), 2 runs (155 to 176 atoms): 889 to 890 s each on 16 vCPUs (AMD EPYC).", "search for the precursor's reaction in the layer with the learned potential PET-MAD and D3(BJ), 4 runs (155 to 176 atoms): 2,631 to 5,337 s each on 16 vCPUs (AMD EPYC).", "r²SCAN+rVV10 relaxation of a molecule in the DFT code, with the learned potential PET-MAD choosing the steps (13 atoms): 24 s on 8 vCPUs (AMD EPYC).", "r²SCAN+rVV10 single point of a molecule in the DFT code, with a search for lower electronic states (13 atoms): 30 s on 8 vCPUs (AMD EPYC).", "r²SCAN+rVV10 relaxation, with the learned potential PET-MAD choosing the steps, 23 runs (142 to 176 atoms): 102 to 2,097 s each on 16 vCPUs (AMD EPYC, Intel Xeon).", "anneals by molecular dynamics, and relaxations with a learned potential, and not DFT, 10 runs (155 to 176 atoms): 131 to 237 s each on one shared H100.", "r²SCAN+rVV10 single point, with a search for lower electronic states, 16 runs (142 to 176 atoms): 1,376 to 4,974 s each on 16 vCPUs (AMD EPYC, Intel Xeon).", "r²SCAN+rVV10 held relaxation, with the learned potential PET-MAD choosing the steps, 2 runs (176 atoms): 266 to 973 s each on 16 vCPUs (AMD EPYC).", "r²SCAN+rVV10 search for a saddle in the DFT code, with the learned potential PET-MAD choosing the steps, 6 runs (155 to 176 atoms): 1,305 to 4,588 s each on 16 vCPUs (AMD EPYC, Intel Xeon).", "rev-vdW-DF2 single point, with a search for lower electronic states, 16 runs (142 to 176 atoms): 516 to 2,414 s each on 16 vCPUs (AMD EPYC, Intel Xeon).", "optB88-vdW single point, with a search for lower electronic states, 16 runs (142 to 176 atoms): 518 to 3,225 s each on 16 vCPUs (AMD EPYC, Intel Xeon).", "rev-vdW-DF2 single point of a molecule in the DFT code, with a search for lower electronic states (13 atoms): 16 s on 8 vCPUs (AMD EPYC).", "optB88-vdW single point of a molecule in the DFT code, with a search for lower electronic states (13 atoms): 21 s on 8 vCPUs (AMD EPYC)."]}